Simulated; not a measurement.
{"formula": "Mg2CdZn2Se5", "space_group": "Imm2", "property": "Bader charges", "method": {"name": "r²SCAN+rVV10, with Bader's analysis of the density", "program": "our DFT code", "known_error": "In our tests on over 100 crystals, our DFT code's and VASP's mean charges of an element differed by 0.01 e in the median, and by about 0.3 e at most, in perchlorates, where our DFT code's match a calculation with all the electrons."}, "notes": ["Sites are numbered by element in the order of the structure's list, and are given only where an element's atoms differ by 0.05 e or more.", "A Bader charge is not an oxidation state: in a salt it's usually smaller, and in an alloy it also counts how the atoms share the space.", "Our own script averages the atoms' charges, and gives any maximum of the density on a bond between two like atoms of a non-metal or metalloid to those atoms.", "The remaining notes are on the crystal's structure and ground state.", "The gap in r²SCAN+rVV10 is typically 20 to 30% too narrow, by our tests."], "structure": {"cell": {"a": 4.117, "b": 20.597, "c": 5.889}, "sites": [["Mg", "4d", 0, 0.2003, 0], ["Cd", "2a", 0, 0, 0.0048], ["Zn", "4d", 0, 0.4004, 0.0012], ["Se", "2b", 0, 0.5, 0.2264], ["Se", "4d", 0, 0.1029, 0.2706], ["Se", "4d", 0, 0.3035, 0.2442]], "relaxed_in": "r²SCAN+rVV10", "starting_structure": "a calculated one, made by putting other elements into a structure from the Materials Project or the Crystallography Open Database and relaxing it with the learned potential PET-OMat"}, "values": {"mean_charges_e": {"Mg": 1.65, "Cd": 0.8, "Zn": 0.84, "Se": -1.16}, "charges_of_unlike_sites_e": {"Se1": -0.82, "Se2": -1.03, "Se3": -1.44}, "mean_basin_volumes_Å3": {"Mg": 6.7, "Cd": 21.6, "Zn": 14.8, "Se": 37.0}}, "ground_state": {"method": "r²SCAN+rVV10", "program": "our DFT code", "energy_above_hull_meV_per_atom": 21, "magnetic_order": "none"}, "run_times": {"this_property": ["Our DFT code, r²SCAN+rVV10 single point with Bader charges (10 atoms, 160 k-points): 25 s on 4 vCPUs (AMD EPYC)."]}}